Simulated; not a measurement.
{"formula": "ZrCrB4", "space_group": "Pbam", "property": "plasma frequency and Fermi velocity", "method": {"name": "r²SCAN", "program": "The DFT code and BoltzTraP2 26.3.1", "known_error": "In our tests on 28 metals, its plasma frequencies missed the measured ones by 13% in the median and were mostly too high, most of all in the magnets Fe and FeSn, at 1.7 and 2.6 times the measured."}, "notes": ["BoltzTraP2 interpolated the bands from 7697 irreducible k-points. The sums over the Fermi surface are at 300 K, without spin–orbit coupling. The plasma frequency is Drude's, unscreened. All electrons are taken to have one mean free path λ, which isn't calculated. Correlations that make electrons heavier are left out.", "These are the figures of the magnetic order that is given, and can change much with that order.", "The remaining notes are on the crystal's structure and ground state.", "r²SCAN can give a metal moments that are too large, or that the real one lacks, and can choose the wrong order."], "values": {"plasma_frequency_eV": 2.11, "rms_fermi_velocity_1e5_m_per_s": 2.35, "resistivity_times_mean_free_path_1e-16_ohm_m2": 29.6, "lowest_plasma_frequency_eV": 1.88, "highest_plasma_frequency_eV": 2.25, "resistivity_times_mean_free_path_along_best_axis_1e-16_ohm_m2": 25.4, "resistivity_times_mean_free_path_along_worst_axis_1e-16_ohm_m2": 35.7}, "structure": {"cell": {"a": 5.832, "b": 11.272, "c": 3.305}, "sites": [["Zr", "4g", 0.1259, 0.1506, 0], ["Cr", "4g", 0.1294, 0.4145, 0], ["B", "4h", 0.0254, 0.6936, 0.5], ["B", "4h", 0.1157, 0.5476, 0.5], ["B", "4h", 0.1331, 0.9677, 0.5], ["B", "4h", 0.211, 0.8132, 0.5]], "relaxed_in": "r²SCAN", "starting_structure": "a calculated one from the Open Quantum Materials Database"}, "ground_state": {"method": "r²SCAN", "program": "dft", "energy_above_hull_meV_per_atom": 0, "magnetic_order": "antiferromagnetic"}, "notes_on_the_results": {"notes": ["The plasma frequency is 2.25 eV along b, 2.18 along c and 1.88 along a, with a root mean square of 2.11. On their own k-mesh, these sums have 0.28 states per eV and atom at the Fermi level.", "The resistivity times λ is 25.4 × 10⁻¹⁶ Ω m² along c, 29.6 along b and 35.7 along a, with a harmonic mean of 29.6."]}, "run_times": {"this_property": ["r²SCAN single point with band energies, 38 runs (48 atoms, 240 k-points, spin-polarised): from 78 s to 5.6 min (both of those: bands at 385 k-points) on 16 vCPUs, summing to 88 min.", "BoltzTraP2, band interpolation and Boltzmann transport, 5 runs (48 atoms, 18 bands): from 6 s (56 irreducible k-points) to 56 s (2,683 irreducible k-points) on 4 vCPUs (AMD EPYC), summing to 88 s.", "BoltzTraP2, band interpolation and Boltzmann transport (48 atoms, 18 bands, 7,697 irreducible k-points): 3.3 min on 32 vCPUs (AMD EPYC).", "Together these used 25 vCPU-hours."]}}